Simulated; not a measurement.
{"formula": "SmFe4Al8", "space_group": "I4/mmm", "property": "electric field gradients and quadrupole couplings", "method": {"name": "r²SCAN", "program": "our DFT code", "known_error": "In our tests on 74 crystals, none a known magnet or with a U, 83 quadrupole couplings lay typically 10% from the measured ones, but small ones can be far off, and in four salts with nearly degenerate d orbitals Fe's Mössbauer splittings were mostly 1.6 to 3 times too large."}, "notes": ["The gradients are for atoms at rest. Vzz is the tensor's principal value of largest size. A coupling is the size of eQVzz/h, for the isotope's tabulated quadrupole moment Q (Stone, IAEA, INDC(NDS)-0833, 2021). A site's number counts its element's sites in the structure's order.", "The gradients are those of the magnetic state, whose order, uneven filling of the orbitals or slight distortion can give a site a gradient or an asymmetry that the structure's symmetry forbids. Where it makes a site's atoms differ, the largest is given. An NQR line leaves out the hyperfine field of that order, which would split it.", "In our tests on five metals of lanthanides with 4f in the core, each relaxed in both codes, our DFT code's and VASP's gradients at atoms other than the lanthanide and Pt differed by up to a quarter, and small ones and their asymmetries by more.", "Any hyperfine field from the 4f moments of Sm is left out.", "The remaining notes are on the crystal's structure and ground state.", "Sm is calculated as trivalent, with its 4f electrons held in the core, so their moment and levels are left out. Its PAW file is pslibrary's, regenerated with an added f projector that was set by agreement with VASP.", "r²SCAN can give a metal moments that are too large, or that the real one lacks, and can choose the wrong order."], "caution": "Some of these results are doubtful; see the notes after them.", "structure": {"cell": {"a": 8.767, "c": 5.002}, "sites": [["Sm", "2a", 0, 0, 0], ["Fe", "8f", 0.25, 0.25, 0.25], ["Al", "8i", 0.3428, 0, 0], ["Al", "8j", 0.276, 0.5, 0]], "relaxed_in": "r²SCAN", "starting_structure": "a calculated one from the Materials Project"}, "values": {"sites": {"Sm": {"Vzz_1e21_V_per_m2": null}, "Fe": {"Vzz_1e21_V_per_m2": -2.37, "asymmetry": 0.27}, "Al1": {"Vzz_1e21_V_per_m2": -2.12, "asymmetry": 0.67, "Vzz_axis": "at right angles to c", "isotope": "27Al", "quadrupole_coupling_size_MHz": 7.52, "highest_NQR_line_MHz": 2.1}, "Al2": {"Vzz_1e21_V_per_m2": 2.91, "asymmetry": 0.81, "Vzz_axis": "at right angles to c", "isotope": "27Al", "quadrupole_coupling_size_MHz": 10.3, "highest_NQR_line_MHz": 2.81}}}, "ground_state": {"method": "r²SCAN", "program": "our DFT code", "energy_above_hull_meV_per_atom": 0, "magnetic_order_without_4f_moments": "ferromagnetic", "kind_of_order_is_decided_in_this_method": false}, "notes_on_the_results": {"notes": ["In 10²¹ V/m², Vzz comes out as +9.65 (asymmetry 0.00) at Sm. That isn't given as a value, since the 4f electrons are frozen as a round shell, which leaves out their own gradient.", "By Löwdin's projections, Al1's p orbital along the axis of Vzz holds 0.87 electrons, and the two across it 0.72 each on average; Al2's p orbital along the axis of Vzz holds 0.68 electrons, and the two across it 0.85 each on average. These counts move charge from anions to cations, so they compare only between sites with like neighbours, and to about 0.03 electron. In our tests an imbalance of under 0.2 electron followed the gradient poorly.", "At Fe, a coarser mesh of k-points may change the gradient by up to a quarter, or by 0.04 × 10²¹ V/m² where it is small.", "Where the asymmetry is near 1, Vzz's sign and axis say little.", "The remaining notes are on the crystal's structure and ground state.", "The magnetic order is undecided, since the lowest states are too close to rank with confidence."]}, "run_times": {"this_property": ["Our DFT code, r²SCAN single point with electric field gradients, 2 runs (13 atoms, spin-polarised): 15 s (500 k-points) and 35 s (1,215 k-points) on 16 vCPUs (AMD EPYC).", "Our DFT code, r²SCAN single point (13 atoms, 500 k-points, spin-polarised): 24 s on 16 vCPUs (AMD EPYC).", "Together these used 20 vCPU-minutes."]}}